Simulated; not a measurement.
{"formula": "Ag2TeS", "space_group": "Cmc2_1", "property": "Seebeck coefficient against doping and temperature", "of": {"carriers": "holes"}, "method": {"name": "Boltzmann equation at a constant relaxation time, on r²SCAN's bands with spin–orbit coupling and without rVV10", "program": "The DFT code and BoltzTraP2 26.3.1", "known_error": "In our tests on six undoped semimetals at 300 K, it had the wrong sign in four, and missed the measured coefficients by 9 to 177 μV/K. In later tests with the DFT code on ScAs and WSi₂, whose bands overlap by over 1 eV, it had the right signs, and missed their small coefficients by up to 7 μV/K. Our only test on a doped crystal whose bands overlap by over 0.1 eV in r²SCAN was Cu₃SbSe₄, which is really a semiconductor, and there it missed measured coefficients by up to 340 μV/K. Our checks add no k-points between the lines that a note describes, so a value can occasionally be off by several times what they show, above all where many bands cross near an edge, as in a supercell."}, "notes": ["Each mass is that of one parabolic band with as many holes and the same conductivity or Seebeck coefficient. Those are of the holes alone, and count the undoped crystal's own among them.", "The values without an axis are for grains of all orientations side by side.", "While one sign of carrier conducts, the coefficient depends on how the relaxation time changes with energy, and not on its length. The second set of values has scattering in proportion to the density of states, which in doped crystals missed measurements by more, nearly always falling short, and sometimes had the wrong sign. Among undoped semimetals it had the measured sign in CoSi, NbP, NbAs, TaAs and ScAs, but on r²SCAN's bands not in Fe₂VAl.", "Doping only moves the Fermi level in the static crystal's bands, which is crude at 10²¹ per cm³. Phonon drag and polarons are left out, and whether the crystal can be so doped or so heated isn't calculated.", "The remaining notes are on the crystal's structure and ground state.", "r²SCAN+rVV10 puts Cu's and Ag's filled d levels too high, so such a compound's gap is typically 0.6 to 1.1 eV too narrow, and can close."], "caution": "Some of these results are doubtful; see the notes after them.", "structure": {"cell": {"a": 4.52, "b": 10.403, "c": 8.247}, "sites": [["Ag", "4a", 0, 0.1122, 0], ["Ag", "4a", 0, 0.2784, 0.3127], ["Te", "4a", 0, 0.4803, 0.0885], ["S", "4a", 0, 0.3271, 0.8487]], "relaxed_in": "r²SCAN+rVV10", "starting_structure": "a calculated one from the Alexandria database"}, "values": {"net_doping_per_cm3": [1e+18, 1e+19, 1e+20, 1e+21], "seebeck_coefficient_microvolt_per_K": {"300 K": [-17, -16, -15, 15], "600 K": [-30, -29, -27, 24], "900 K": [-37, -37, -33, 27]}, "seebeck_coefficient_with_scattering_by_density_of_states_microvolt_per_K": {"300 K": [-5, -5, -5, 4], "600 K": [-9, -9, -7, 8], "900 K": [-12, -12, -9, 8]}, "seebeck_coefficient_by_axis_microvolt_per_K": {"a": {"300 K": [-2, -2, 0, 16], "600 K": [-2, -1, 1, 28], "900 K": [2, 2, 6, 37]}, "b": {"300 K": [-18, -18, -17, 15], "600 K": [-32, -32, -30, 23], "900 K": [-41, -41, -38, 26]}, "c": {"300 K": [-36, -37, -38, 13], "600 K": [-67, -67, -69, 7], "900 K": [-87, -87, -88, -12]}}, "conductivity_over_relaxation_time_1e18_per_ohm_m_s": {"300 K": [44, 44, 42, 41], "600 K": [45, 45, 43, 42], "900 K": [47, 47, 46, 44]}, "conductivity_over_relaxation_time_by_axis_1e18_per_ohm_m_s": {"a": {"300 K": [49, 49, 49, 67], "600 K": [51, 51, 51, 68], "900 K": [53, 53, 53, 69]}, "b": {"300 K": [49, 49, 47, 42], "600 K": [50, 50, 48, 43], "900 K": [52, 52, 50, 46]}, "c": {"300 K": [34, 34, 30, 14], "600 K": [35, 35, 31, 15], "900 K": [37, 36, 33, 17]}}, "undoped_seebeck_coefficient_microvolt_per_K": {"300 K": -17, "600 K": -30, "900 K": -37}, "undoped_seebeck_coefficient_with_scattering_by_density_of_states_microvolt_per_K": {"300 K": -5, "600 K": -9, "900 K": -12}, "undoped_seebeck_coefficient_by_axis_microvolt_per_K": {"a": {"300 K": -2, "600 K": -2, "900 K": 2}, "b": {"300 K": -18, "600 K": -32, "900 K": -41}, "c": {"300 K": -36, "600 K": -67, "900 K": -87}}, "undoped_conductivity_over_relaxation_time_1e18_per_ohm_m_s": {"300 K": 44, "600 K": 45, "900 K": 47}, "undoped_conductivity_over_relaxation_time_by_axis_1e18_per_ohm_m_s": {"a": {"300 K": 50, "600 K": 51, "900 K": 53}, "b": {"300 K": 49, "600 K": 50, "900 K": 52}, "c": {"300 K": 34, "600 K": 35, "900 K": 37}}, "undoped_carriers_of_each_sign_per_cm3": {"300 K": 3e+20, "600 K": 3.3e+20, "900 K": 3.7e+20}, "fermi_level_below_the_valence_band_top_eV": {"300 K": [0.34, 0.34, 0.36, 0.61], "600 K": [0.34, 0.34, 0.37, 0.61], "900 K": [0.35, 0.35, 0.37, 0.61]}, "conductivity_mass_in_electron_masses": {"300 K": [0.44, 0.44, 0.46, 0.69], "600 K": [0.47, 0.47, 0.49, 0.7], "900 K": [0.51, 0.51, 0.53, 0.71]}, "seebeck_mass_in_electron_masses": {"300 K": [0.41, 0.41, 0.41, 0.55], "600 K": [0.42, 0.42, 0.42, 0.56], "900 K": [0.44, 0.44, 0.45, 0.58]}, "highest_power_factor_over_relaxation_time_1e10_W_per_m_K2_s": {"300 K": 0.94, "600 K": 2.3, "900 K": 3.2}, "doping_at_that_power_factor_per_cm3": {"300 K": 1e+21, "600 K": 1e+21, "900 K": 1e+21}, "seebeck_coefficient_at_that_power_factor_microvolt_per_K": {"300 K": 15, "600 K": 24, "900 K": 27}, "overlap_of_these_bands_eV": 0.56}, "ground_state": {"method": "r²SCAN+rVV10", "program": "dft", "energy_above_hull_meV_per_atom": 70, "magnetic_order": "none"}, "notes_on_the_results": {"notes": ["The undoped crystal's own electrons and holes change the coefficient by 10 μV/K or more up to 10²⁰ per cm³ at 300 K, up to 10²⁰ at 600 K and up to 10²¹ at 900 K, and the second set's often at heavier doping and lower temperature too. Those values, of which some even have their sign reversed, hang on the overlap, and on giving electrons and holes the same relaxation time. r²SCAN can close a real gap. HSE06 gives these bands no gap.", "The bands have an overlap of 0.56 eV, against an overlap of 0.60 eV without spin–orbit coupling. A narrow gap or an overlap can change much with the method, and these results with it.", "Within 0.3 eV of their top, the valence bands have maxima at the zone-boundary point k = (0, 1, 0) (one valley). Here k is in the reciprocal axes of the conventional cell. Valleys with a barrier of under 15 meV between them count as one. Where two bands cross, the interpolation can make the crossing look like a valley.", "The sums count the calculated bands' states within 1.2 eV of the band edges, with BoltzTraP2's limit on the Fermi function's argument (fd._FD_XMAX) set to 60. For the second set, our script finds the mean squared velocity at each energy in bins of 0.005 meV, on up to eight randomly shifted k-meshes.", "BoltzTraP2 interpolated the bands from 2,802 k-points that symmetry leaves distinct, and misses further points near the edges by about 2 meV. The crystal's lattice planes lie up to 8.2 Å apart, so each k-point near a band edge was put on a line of 16 across the zone, at right angles to those planes. As a check, the sums were repeated with lines of half as many, and with a Fourier series that is smoother from one line to the next, and on a coarser mesh of the interpolated bands, each time with other random shifts. That changes the given tables of Seebeck coefficients and conductivities by 3% or less, with a coefficient's size taken as at least 86 μV/K and at most 500.", "If the real crystal has a gap, even HSE06 may leave it too narrow or closed, since the structure was relaxed without one, which can move the bonds that set it.", "The undoped values hang on the overlap, and the coefficient above all on the assumption that electrons and holes have the same relaxation time.", "The highest power factor is sought among the dopings of 10¹⁷ to 10²¹ per cm³ that give the coefficient the carriers' own sign, and leave the Fermi level within 0.5 eV of the overlap. At 300, 600 and 900 K it is still rising at one of those limits. At 300, 600 and 900 K its coefficient is under 100 μV/K in size, so the carriers' own conduction of heat would leave a poor thermoelectric."]}, "run_times": {"this_property": ["r²SCAN single point, 2 runs (8 atoms): 13 s (75 k-points) and 45 s (480 k-points) on 4 vCPUs (Intel Xeon).", "r²SCAN single point with band energies, 2 runs (8 atoms, 240 k-points): 42 s (bands at 193 k-points) and 47 s (bands at 673 k-points) on 16 vCPUs (Intel Xeon).", "r²SCAN single point with band energies, 2 runs (8 atoms, 240 k-points): 27 s (bands at 7 k-points) and 33 s (bands at 18 k-points) on 4 vCPUs (Intel Xeon).", "r²SCAN+SOC single point with band energies, 4 runs (8 atoms, 288 k-points): from 57 s (bands at 52 k-points) to 2.7 min (bands at 256 k-points) on 16 vCPUs (Intel Xeon), summing to 7.5 min.", "r²SCAN+SOC single point with band energies, 9 runs (8 atoms, 288 k-points): from 88 s to 5.5 min (both of those: bands at 233 k-points) on 16 vCPUs (Intel Xeon), summing to 21 min.", "BoltzTraP2, band interpolation and Boltzmann transport, 2 runs (8 atoms, 14 bands, 2,802 irreducible k-points): 2.5 to 2.8 min each on 16 vCPUs (AMD EPYC).", "BoltzTraP2, band interpolation and Boltzmann transport, 2 runs (8 atoms, 14 bands): 69 s (2,802 irreducible k-points) and 2.1 min (2,299 irreducible k-points) on 4 vCPUs.", "BoltzTraP2, band interpolation and search for valleys (8 atoms, 14 bands, 706 irreducible k-points): 20 s on 4 vCPUs (Intel Xeon).", "Together these used 9.7 vCPU-hours."]}}